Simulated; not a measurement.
{"material": "amorphous SiO₂/largely crystalline HfO₂ with an oxide layer of 75% P and 25% Zr", "family": "dipole layers between amorphous silica and largely crystalline hafnia", "design": {"dopant": "Zr", "codopant": "P", "share": 75}, "added_cations_1e14_per_cm2": {"P": 5.44, "Zr": 1.81}, "method": "Learned potentials made this structure. NEP89 quenched the two films, and PET-MAD relaxed them, and then, with every mass set to 25 u, melted the middle of the stack at 5000 K, held it at 3200 K for 4.5 ps, cooled it to 1400 K in 9 ps and then to 100 K, and relaxed it. r²SCAN at 500 eV (PAW, Γ point, dipole correction) then relaxed it for up to 12 steps, towards 0.12 eV/Å. Atoms tagged 0 stayed where the potentials put them, and those tagged 2 moved as one body. The undoped stacks' and crystalline oxides' values were calculated beforehand in the DFT code, with the same PAW files. A threshold shift is the vacuum step of a blank, which is the same stack with a layer of HfO₂, less this stack's. In trials with P alone, no chain of bonds joined the silica to the hafnia in 3 of 16 cells. The shift of such a cell is that of two separate faces with the oxide between them, and not of a bonded gate stack.", "check_against_measurements": "This method missed its check: for six elements, differences between mean shifts were 0.32 V off, where 0.25 was allowed and predicting no change gives 0.44. That supports a large change's direction, and not its size. The other quantities are unchecked. No measured shift was compared for P. No measured shift was compared for Zr.", "limits": "There is no silicon channel, gate metal or fixed charge, and the layer was put at the interface by hand. The potentials have no explicit long-range electrostatics. PET-MAD's energies favour large dipoles more than r²SCAN's do, so it probably exaggerates differences between layers. The slab's free faces can set its gap. The melt's height is fixed by an assumed volume for each oxide, which the added thickness mostly repeats.", "note": "This is one small glass. Its step scatters from glass to glass by 0.6 to 1.2 V, depending on the layer, so only the mean of many is a prediction. A state's shares are as the DFT code divides it among the atoms, and another division would give other shares.", "zero_of_the_shifts": "The blank only adds HfO₂ to HfO₂, which should shift nothing, yet its vacuum step lies 0.26 ± 0.05 V from that of the stack with no layer, for an unknown cause. So the zero of these shifts is unsure by about that much, and those from the blank were mostly more negative than the measured ones.", "threshold_shift_of_all_cells_V": {"mean": -0.471, "standard_error": 0.108, "cells": 128, "mean_from_the_stack_with_no_layer": -0.206}, "r2SCAN": {"vacuum_step_hafnia_less_silica_eV": -0.235, "slab_gap_eV": 3.733, "highest_filled_state_shares": {"O": 0.96, "Si": 0.0, "Hf": 0.04, "P": 0.0, "Zr": 0.0}, "lowest_empty_state_shares": {"O": 0.3, "Si": 0.01, "Hf": 0.04, "P": 0.02, "Zr": 0.63}, "threshold_shift_V": -0.82, "largest_force_left_eV_per_angstrom": 0.101, "dopants": {"P": {"effective_coordination_number": 3.96, "oxygen_bond_angstrom": 1.54, "share_of_its_oxygens_on_Si": 0.12, "share_of_its_oxygens_on_Hf": 0.71}, "Zr": {"effective_coordination_number": 5.06, "oxygen_bond_angstrom": 2.061, "share_of_its_oxygens_on_Si": 0.45, "share_of_its_oxygens_on_Hf": 0.18}}, "Si_O_Si_bridges": 44, "oxygens_on_one_Si": 8, "O_O_bonds": 0}, "structure_from_the_learned_potentials": {"cell_angstrom": [10.5, 10.5, 30.0], "elements": "O Si O O O Si Si Si Si O O Si O O Si O O Si O O O Si O O O O O Si Si Si O O O O O Si O Si O Si O O O Si Si O O O Si Si O O Si O Si O O O O O O Si O O Si O O O O O O Si Hf O O Hf O Hf O Hf O O Hf O Hf O O O O O Hf Hf Hf O O Hf O O O Hf O Hf O Hf O O O O Hf Hf Hf Hf O Hf O O O Hf O O O O O Hf O Hf O O O O Hf O O O O Hf O O O O O Hf O O O O O O O O P O P O P O O O O O O O O O P Zr P Zr P O O", "tags": "000101101000011110101101111000110100010111000001100111101000011001010111222211211122221111112221221122221111221112222112212122111112211121222211111111111111111111111111111", "positions_angstrom": [[9.705, 2.914, 5.312], [5.353, 4.503, 6.723], [2.316, 9.972, 5.836], [5.968, 3.894, 10.628], [0.91, 6.389, 7.652], [8.548, 6.738, 12.304], [6.655, 9.812, 10.802], [0.956, 6.766, 6.053], [1.047, 6.613, 13.021], [6.154, 0.969, 7.918], [7.594, 1.298, 5.75], [10.492, 2.656, 8.462], [0.578, 3.699, 7.367], [7.184, 8.957, 9.55], [4.729, 2.736, 10.938], [1.828, 7.411, 10.032], [2.048, 9.947, 10.399], [9.18, 1.547, 6.088], [5.25, 10.304, 10.241], [6.654, 5.392, 6.343], [0.882, 3.748, 11.829], [2.23, 8.498, 11.162], [1.204, 1.643, 8.84], [4.582, 9.915, 13.657], [8.163, 7.835, 13.423], [5.525, 2.157, 12.195], [8.658, 7.267, 10.741], [7.882, 5.614, 7.349], [3.874, 9.891, 6.373], [2.011, 6.292, 8.838], [10.052, 6.189, 12.609], [6.3, 6.409, 9.847], [5.508, 2.968, 6.206], [5.138, 7.426, 13.717], [10.183, 0.298, 5.739], [0.75, 9.684, 6.302], [4.953, 0.424, 5.67], [7.566, 7.413, 9.556], [9.308, 1.839, 7.687], [2.16, 4.518, 11.265], [10.031, 10.102, 10.151], [3.466, 3.609, 11.405], [0.666, 5.363, 5.23], [6.073, 1.426, 6.352], [3.725, 6.947, 6.535], [9.153, 5.271, 6.504], [5.13, 4.514, 8.344], [2.027, 4.908, 9.673], [10.038, 2.988, 11.426], [10.303, 4.247, 6.045], [4.221, 5.457, 6.078], [9.846, 3.25, 9.821], [0.91, 0.021, 9.336], [9.372, 9.979, 13.015], [6.294, 4.865, 9.384], [3.804, 10.355, 7.937], [10.337, 1.444, 11.733], [2.442, 7.147, 5.599], [4.506, 8.368, 6.298], [0.769, 9.697, 7.935], [0.193, 8.203, 5.836], [8.427, 9.259, 14.159], [7.785, 0.382, 11.215], [7.91, 7.113, 7.999], [4.909, 0.551, 8.887], [6.197, 8.875, 12.047], [7.689, 4.542, 8.57], [4.37, 1.958, 9.572], [3.37, 6.848, 8.132], [3.776, 8.422, 11.768], [8.751, 3.294, 12.316], [9.386, 0.166, 11.552], [0.913, 6.56, 24.332], [0.905, 2.558, 22.763], [0.913, 5.083, 22.948], [4.411, 1.306, 24.344], [9.387, 9.198, 21.082], [2.398, 10.144, 19.432], [2.663, 5.409, 24.764], [0.791, 2.567, 20.709], [6.16, 9.414, 17.146], [7.407, 5.633, 12.29], [6.161, 3.969, 23.238], [6.163, 0.158, 24.77], [0.91, 1.303, 24.343], [7.909, 10.336, 22.949], [3.384, 1.092, 20.247], [2.565, 3.726, 20.907], [3.627, 6.16, 19.806], [6.427, 7.132, 19.296], [5.485, 5.907, 15.264], [4.661, 2.473, 20.656], [7.912, 6.559, 24.334], [4.408, 7.806, 22.756], [0.911, 10.338, 22.942], [0.398, 9.338, 16.558], [2.66, 2.6, 24.718], [7.906, 2.559, 22.758], [0.824, 0.604, 20.344], [7.338, 7.591, 17.567], [6.164, 7.849, 24.711], [7.911, 1.307, 24.342], [4.412, 10.334, 22.955], [2.661, 3.967, 23.242], [9.643, 3.604, 21.151], [3.443, 6.228, 15.216], [1.249, 3.065, 18.782], [6.0, 4.307, 14.249], [6.161, 9.221, 23.239], [9.66, 9.224, 23.228], [9.66, 10.281, 19.372], [10.263, 2.542, 17.637], [9.331, 6.795, 17.739], [4.412, 6.554, 24.339], [2.655, 7.852, 24.709], [9.654, 2.603, 24.72], [7.907, 7.809, 22.749], [2.499, 4.834, 18.981], [3.98, 9.464, 16.211], [9.662, 5.414, 24.762], [4.411, 5.083, 22.949], [1.386, 0.032, 15.309], [9.662, 7.854, 24.699], [4.506, 7.775, 20.542], [4.408, 2.555, 22.759], [2.66, 9.22, 23.234], [5.002, 7.262, 17.088], [0.681, 9.169, 18.603], [6.371, 1.486, 20.513], [6.164, 8.823, 21.156], [7.893, 7.871, 20.621], [9.663, 0.159, 24.76], [6.162, 5.407, 24.762], [9.92, 0.548, 17.344], [8.238, 8.962, 18.845], [7.701, 2.93, 20.449], [2.657, 0.157, 24.763], [7.18, 6.652, 15.862], [7.911, 5.086, 22.946], [0.914, 7.808, 22.745], [6.158, 2.6, 24.713], [9.66, 3.971, 23.243], [6.124, 3.983, 21.136], [2.911, 8.92, 20.957], [3.482, 1.442, 15.391], [1.075, 6.256, 14.641], [1.743, 7.752, 16.444], [9.436, 4.364, 18.158], [5.668, 1.955, 16.816], [2.319, 0.585, 17.52], [4.878, 8.641, 12.875], [9.284, 8.933, 15.518], [5.608, 3.263, 17.659], [6.881, 3.339, 18.522], [4.75, 8.736, 17.294], [5.39, 4.51, 16.826], [8.861, 6.073, 20.046], [4.365, 3.295, 18.683], [7.126, 10.163, 14.615], [1.329, 8.155, 12.505], [2.236, 5.786, 12.27], [1.982, 5.308, 16.961], [4.13, 8.965, 18.701], [1.196, 2.366, 16.164], [9.728, 5.758, 18.803], [6.863, 3.756, 12.628], [2.16, 1.146, 16.071], [5.35, 0.317, 15.423], [2.093, 6.379, 15.86], [9.275, 1.845, 19.397], [0.705, 5.77, 19.258]]}, "structure_after_r2SCAN": {"cell_angstrom": [10.5, 10.5, 30.0], "elements": "O Si O O O Si Si Si Si O O Si O O Si O O Si O O O Si O O O O O Si Si Si O O O O O Si O Si O Si O O O Si Si O O O Si Si O O Si O Si O O O O O O Si O O Si O O O O O O Si Hf O O Hf O Hf O Hf O O Hf O Hf O O O O O Hf Hf Hf O O Hf O O O Hf O Hf O Hf O O O O Hf Hf Hf Hf O Hf O O O Hf O O O O O Hf O Hf O O O O Hf O O O O Hf O O O O O Hf O O O O O O O O P O P O P O O O O O O O O O P Zr P Zr P O O", "tags": "000101101000011110101101111000110100010111000001100111101000011001010111222211211122221111112221221122221111221112222112212122111112211121222211111111111111111111111111111", "positions_angstrom": [[9.705, 2.914, 5.312], [5.353, 4.503, 6.723], [2.316, 9.972, 5.836], [6.027, 3.843, 10.58], [0.91, 6.389, 7.652], [8.642, 6.661, 12.154], [6.731, 9.827, 10.722], [0.956, 6.766, 6.053], [1.12, 6.588, 12.889], [6.154, 0.969, 7.918], [7.594, 1.298, 5.75], [10.492, 2.656, 8.462], [0.578, 3.699, 7.367], [7.219, 9.007, 9.432], [4.79, 2.698, 10.909], [1.777, 7.417, 9.994], [2.099, 9.951, 10.358], [9.18, 1.547, 6.088], [5.303, 10.337, 10.241], [6.654, 5.392, 6.343], [1.025, 3.662, 11.794], [2.278, 8.491, 11.094], [1.204, 1.643, 8.84], [4.665, 9.837, 13.389], [8.246, 7.73, 13.284], [5.623, 2.055, 12.108], [8.685, 7.298, 10.643], [7.882, 5.614, 7.349], [3.874, 9.891, 6.373], [2.011, 6.292, 8.838], [10.166, 6.147, 12.377], [6.287, 6.431, 9.828], [5.508, 2.968, 6.206], [5.211, 7.331, 13.487], [10.183, 0.298, 5.739], [0.75, 9.684, 6.302], [4.953, 0.424, 5.67], [7.547, 7.449, 9.522], [9.308, 1.839, 7.687], [2.258, 4.486, 11.215], [10.066, 10.042, 10.097], [3.585, 3.625, 11.397], [0.666, 5.363, 5.23], [6.073, 1.426, 6.352], [3.725, 6.947, 6.535], [9.153, 5.271, 6.504], [5.13, 4.514, 8.344], [2.081, 4.887, 9.632], [10.159, 2.929, 11.435], [10.303, 4.247, 6.045], [4.221, 5.457, 6.078], [9.87, 3.241, 9.844], [0.941, 0.019, 9.321], [9.505, 9.872, 12.925], [6.299, 4.879, 9.38], [3.804, 10.355, 7.937], [10.45, 1.369, 11.654], [2.442, 7.147, 5.599], [4.506, 8.368, 6.298], [0.769, 9.697, 7.935], [0.193, 8.203, 5.836], [8.512, 9.15, 14.017], [7.865, 0.366, 11.194], [7.91, 7.113, 7.999], [4.909, 0.551, 8.887], [6.302, 8.75, 11.857], [7.689, 4.542, 8.57], [4.351, 1.953, 9.548], [3.37, 6.848, 8.132], [3.859, 8.323, 11.552], [8.943, 3.192, 12.434], [9.469, 0.11, 11.501], [1.066, 6.476, 23.96], [1.058, 2.473, 22.392], [1.066, 4.999, 22.577], [4.564, 1.222, 23.973], [9.531, 9.133, 20.723], [2.521, 10.053, 19.095], [2.816, 5.325, 24.393], [0.943, 2.482, 20.346], [6.273, 9.31, 16.807], [7.569, 5.492, 12.091], [6.314, 3.885, 22.866], [6.316, 0.073, 24.399], [1.062, 1.218, 23.972], [8.062, 10.252, 22.578], [3.501, 1.02, 19.876], [2.7, 3.656, 20.554], [3.812, 6.075, 19.449], [6.625, 7.057, 18.878], [5.544, 5.833, 15.017], [4.84, 2.342, 20.315], [8.065, 6.474, 23.963], [4.561, 7.722, 22.385], [1.064, 10.254, 22.571], [0.548, 9.27, 16.272], [2.813, 2.515, 24.347], [8.059, 2.475, 22.387], [0.962, 0.524, 19.995], [7.56, 7.542, 17.197], [6.317, 7.764, 24.34], [8.063, 1.223, 23.971], [4.565, 10.25, 22.584], [2.814, 3.883, 22.871], [9.806, 3.536, 20.78], [3.482, 6.089, 14.88], [1.397, 2.971, 18.413], [6.091, 4.202, 14.05], [6.314, 9.136, 22.868], [9.813, 9.139, 22.857], [9.789, 10.233, 19.034], [10.396, 2.49, 17.277], [9.537, 6.727, 17.417], [4.565, 6.469, 23.968], [2.808, 7.767, 24.338], [9.807, 2.519, 24.349], [8.06, 7.724, 22.378], [2.653, 4.739, 18.69], [4.089, 9.405, 15.899], [9.815, 5.33, 24.391], [4.564, 4.998, 22.578], [1.482, -0.068, 14.925], [9.815, 7.77, 24.328], [4.645, 7.704, 20.193], [4.561, 2.471, 22.388], [2.813, 9.136, 22.863], [5.035, 7.168, 16.735], [0.8, 9.087, 18.285], [6.556, 1.41, 20.123], [6.313, 8.728, 20.777], [8.05, 7.811, 20.258], [9.816, 0.075, 24.388], [6.314, 5.323, 24.391], [10.08, 0.48, 17.003], [8.391, 8.921, 18.49], [7.869, 2.89, 20.079], [2.81, 0.073, 24.392], [7.273, 6.528, 15.55], [8.064, 5.002, 22.575], [1.066, 7.724, 22.374], [6.311, 2.516, 24.342], [9.812, 3.887, 22.872], [6.265, 3.895, 20.757], [3.05, 8.839, 20.609], [3.582, 1.358, 15.059], [1.075, 6.178, 14.482], [1.917, 7.683, 16.187], [9.59, 4.302, 17.85], [5.803, 1.909, 16.466], [2.379, 0.455, 17.14], [4.96, 8.548, 12.655], [9.312, 8.801, 15.402], [5.735, 3.197, 17.343], [7.041, 3.284, 18.142], [4.864, 8.64, 16.956], [5.443, 4.453, 16.552], [9.008, 6.005, 19.718], [4.517, 3.166, 18.368], [7.228, 10.101, 14.36], [1.429, 8.15, 12.464], [2.326, 5.786, 12.16], [2.094, 5.215, 16.698], [4.258, 8.886, 18.364], [1.305, 2.28, 15.781], [9.898, 5.69, 18.495], [7.019, 3.628, 12.513], [2.242, 1.048, 15.698], [5.446, 0.272, 15.142], [2.187, 6.29, 15.616], [9.42, 1.788, 19.033], [0.862, 5.688, 18.98]]}, "run_times": ["melt and quench of 2 cells with the learned potential PET-MAD, 64 runs (171 atoms): 2,041 to 5,690 s each on 4 vCPUs (AMD EPYC, Intel Xeon).", "r²SCAN relaxation, 128 runs (171 atoms): 149 to 889 s each on 16 vCPUs (AMD EPYC, Intel Xeon).", "HSE06 single point, 4 runs (171 atoms): 454 to 640 s each on 16 vCPUs (AMD EPYC, Intel Xeon)."]}